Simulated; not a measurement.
{"formula": "LuZrSb", "space_group": "I4/mmm", "property": "surface energy and work function", "of": {"face": "(1 1 0)", "terminations": ["Zr, with LuSb at 1.50 Å beneath it as cut", "LuSb, with Zr at 1.50 Å beneath it as cut"]}, "method": {"name": "r²SCAN on a slab", "program": "dft", "known_error": "In our r²SCAN tests on four faces of Fe and Ni, work functions were 0.25 to 1.0 eV too low, and Fe's mean surface energy matched measurement; other magnets' are untested."}, "notes": ["The slab was started in the crystal's magnetic order, and no other was tried at the face.", "The surface stress is rough: in our test on one face of a metal, it went from 0.8 to 1.9 N/m with the mesh and the thickness.", "The cut breaks 8.2 Lu–Sb (3.06 Å), 8.2 Lu–Zr (3.55 Å), 8.2 Zr–Sb (3.07 Å) and 4.1 Zr–Zr (3.00 Å) bonds per nm², for the two new faces together.", "The slab's two sides differ, so its energy and stress are their means, and any pair of numbers is in the order of the terminations.", "The slab is bare and stoichiometric. A learned potential (PET-OMat) chose its cut and starting positions, from which r²SCAN relaxed it, with its middle held. A reconstruction may have been missed, and no other thickness was tried.", "The values leave out spin–orbit coupling.", "The remaining notes are on the crystal's structure and ground state.", "A real form can lie above another if it is made at high pressure or temperature. DFT can also misrank two forms, as r²SCAN puts rutile above anatase, and hcp Co above bcc."], "caution": "Some of these results are doubtful; see the notes after them.", "values": {"mean_surface_energy_J_per_m2": 1.25, "work_function_eV": [3.42, 3.59], "mean_tensile_surface_stress_averaged_over_directions_N_per_m": 1.2, "outer_atoms_move_out_from_slab_middle_A": [{"Zr": -0.15}, {"Lu": -0.16, "Sb": 0.09}]}, "structure": {"cell": {"a": 4.239, "c": 16.272}, "sites": [["Lu", "4e", 0, 0, 0.1751], ["Zr", "4c", 0, 0.5, 0], ["Sb", "4e", 0, 0, 0.3636]], "relaxed_in": "r²SCAN", "starting_structure": "a calculated one from the Materials Project", "slab": {"atoms": 24, "thickness_A": 12.0, "surface_cell": {"a": 5.99, "b": 8.67, "gamma": 110.2}}}, "ground_state": {"method": "r²SCAN", "program": "dft", "energy_above_hull_meV_per_atom": 12, "magnetic_order": "ferromagnetic", "kind_of_order_is_decided_in_this_method": false}, "notes_on_the_results": {"notes": ["Those differ slightly, which adds to the error of any difference between the runs, and can by itself fail a check.", "Another cut of this face gives 1.25 J/m².", "The remaining notes are on the crystal's structure and ground state.", "The crystal lies 12 meV per atom above another structure of this formula, one from our own calculations in space group P4/nmm.", "DFT often gives a metal weak moments that the real one lacks, so this one's may not be real."]}, "run_times": {"this_property": ["The learned potential PET-OMat, first guess at the structure, which DFT may not use (6 atoms): 11 s on 4 vCPUs (Intel Xeon).", "The learned potential PET-OMat, screening and relaxations of candidate slabs, 3 runs (at most 96 atoms): from 31 s (1 face) to 2.0 min (12 faces) on 16 vCPUs (AMD EPYC), summing to 3.1 min.", "r²SCAN relaxation in a fixed cell, 5 runs (spin-polarised, cell with vacuum, 5 steps): from 32 s (12 atoms, 81 k-points) to 10 min (36 atoms, 25 k-points) on 16 vCPUs (AMD EPYC), summing to 22 min.", "r²SCAN single point, 2 runs: 33 s (12 atoms, 169 k-points, cell with vacuum) and 55 s (6 atoms, 1,352 k-points) on 4 vCPUs (AMD EPYC).", "r²SCAN single point, 11 runs (spin-polarised): from 48 s (6 atoms, 1,352 k-points) to 11 min (36 atoms, 52 k-points, cell with vacuum) on 16 vCPUs (AMD EPYC), summing to 54 min.", "r²SCAN relaxation in a fixed cell, 2 runs (spin-polarised, cell with vacuum): 14 min (18 atoms, 45 k-points, 4 steps) and 56 min (36 atoms, 27 k-points, 7 steps) on 16 vCPUs (AMD EPYC).", "Together these used 40 vCPU-hours.", "These runs were for 6 cuts of its faces together."]}}